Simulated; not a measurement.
{"title": "First ligand exchange, on hydroxylated monoclinic HfO₂(-111), with 2.3 terminal OH and 2.3 bridging OH per nm²: SiMe₂Cl₂ binds at O–H and loses Cl as HCl", "sort": "first ligand exchange", "process": "Steps of this sort occur in a precursor's half-cycle of atomic layer deposition. These molecules and this surface are one of many combinations that were calculated for comparison, and need not be a working process.", "equation": "O–H* + SiMe₂Cl₂ → O–SiMe₂Cl* + HCl", "notation": "A star marks what is bound to the surface. Me is methyl.", "surface": "hydroxylated monoclinic HfO₂(-111), with 2.3 terminal OH and 2.3 bridging OH per nm²", "molecules": ["SiMe₂Cl₂, dichlorodimethylsilane", "HCl, hydrogen chloride"], "series": [{"series": "on several surfaces: SiMe₂Cl₂ binds at X–H and loses Cl as HCl", "what_changes": "the surface", "here": "hydroxylated monoclinic HfO₂(-111), with 2.3 terminal OH and 2.3 bridging OH per nm²"}, {"series": "on hydroxylated monoclinic HfO₂(-111), with 2.3 terminal OH and 2.3 bridging OH per nm²: SiMe₂L₂ binds at O–H and loses L as HL", "what_changes": "the ligand L", "here": "Cl"}, {"series": "on hydroxylated monoclinic HfO₂(-111), with 2.3 terminal OH and 2.3 bridging OH per nm²: a precursor of Si binds at O–H and loses Cl as HCl", "what_changes": "the rest of the precursor", "here": "SiMe₂Cl₂"}], "method": {"slab": "The slab was cut from the bulk crystal, with 3 trilayers, of which the lowest is held. Water was split on it, at places that were sought with the learned potential PET-MAD and ranked in r²SCAN+rVV10. Its back has the same ending, which is held too. The cell has r²SCAN+rVV10's own lattice constants. A terminal OH can lean over to bridge two Hf at almost no change of energy, so an adsorbate can move it. On the like face of ZrO₂ every OH is bridging. For this record DFT relaxed all but the 45 held atoms of the slab's 126 (Hf₃₆H₁₂O₇₈), in a periodic cell of 11.87 by 12.09 Å at 114° (1.31 nm²) that is 27.5 Å high. Any DFT that went into making the slab beforehand, as for its lattice constants, was done in our DFT code, another plane-wave PAW code.", "dft": "Plane-wave PAW DFT in VASP 6.6.1, with a cutoff of 500 eV, the Γ point alone, Gaussian smearing of 0.01 eV and a dipole correction. Each gas is one molecule in a box, at the same cutoff. The PAW datasets are VASP's C_GW_new, Cl_h, H_GW, Hf_sv_GW, O_GW_new and Si, whose projectors are applied in real space on slabs. Structures were converged on r²SCAN+rVV10's own forces, to 0.03 eV/Å unless a doubt says otherwise, by our optimiser, in which a learned potential only chooses the next point. Each energy is then a single point from a fresh start, with its total moment held at a whole number. Where a closed shell on a slab had orbitals that polarise easily, or a narrow gap, a start with opposed moments was tried too, and a triplet if that won, if the gap was narrow or, in r²SCAN+rVV10, if one atom had filled and empty levels close together. A molecule with a small gap was tried at other total moments. Other methods began from r²SCAN+rVV10's moments, and on a slab kept an open shell's total. The lowest state is given, and that search can miss a lower one. The values in HSE06-D3(BJ), rev-vdW-DF2 and RPBE are such single points on r²SCAN+rVV10's structures, and not those methods' own minima or saddles. RPBE has no dispersion term, so can put a state that dispersion binds, as it does a large adsorbed molecule, far too high. Short launches in RPBE start each run, seed its spins, and print the charges of r²SCAN+rVV10's orbitals, which they then hold still. Their energies and forces, of which VASP can warn, aren't used.", "search": "Paths were searched with the potential PET-MAD (PET-MAD-S 1.6, learned from r²SCAN without spin), with D3(BJ) added. From 16 choices of reacting atoms it relaxed 224 poses with the bonds half made, tried to climb from 32 of them to saddles, and drove the bonds from 20 other starts, and found 13 paths, repeats included. The choices were of these sorts: at an OH bonded to one Hf, with that group's own hydrogen; at an OH bonded to two Hf, with that group's own hydrogen; at an OH bonded to two Hf, with the proton of a neighbour, an OH bonded to one Hf; at an OH bonded to one Hf, with the proton of a neighbour, an OH bonded to two Hf; at an O atom bonded to three Hf, with the proton of a neighbour, an OH bonded to two Hf; at an O atom bonded to three Hf, with the proton of a neighbour, an OH bonded to one Hf. A second learned potential made 183 further searches for saddles and relaxed 200 poses of the adsorbed gas. 3 of the lowest paths were then tried in DFT. The record gives one that runs downhill from the gas if there is one, and otherwise the lowest, preferring those without side reactions. Each saddle has a negative curvature in DFT, and was followed down on both sides. A lower path, or another reaction altogether, may exist. Any barrier between the gas and the path's start wasn't searched for in DFT.", "zero_point_terms": "They are harmonic, from the vibrations of 18 atoms at and around the reacting bonds, with all the others held. Each is for r²SCAN+rVV10's own states, and needn't suit a method whose value is between others. DFT's are from central differences of 0.03 Å, which soften the turning of an X–H, so that a free H₂'s or HF's reads up to about 200i cm⁻¹. "}, "known_errors": ["This sort of step missed our check against measurements. Against 4 measured apparent activation energies, of silanes with silica's OH and of water with Al–CH₃, with zero-point terms added, r²SCAN+rVV10 was off by 0.27 eV on average (31% of their mean size), and too low in 2. On the same structures the error was 0.26 eV (30%) in HSE06-D3(BJ), 0.28 eV (33%) in rev-vdW-DF2, 0.48 eV (56%) in RPBE. Of 5 differences over 0.3 eV between those cases, r²SCAN+rVV10 had the right sign in 3, and was off by 0.45 eV (55%) on average. One reference was measured in supercritical CO₂, and one is our slope through two measured rates. No barrier of a metal precursor, or on a nitride, was checked. As a rough test of energies, one molecule's ligand exchanges in r²SCAN+rVV10 released this share of a whole cycle's measured heat, which includes the film's condensation: 72% for Al₂O₃. These checks, and any counts of repeated searches, are from calculations in our DFT code, another code. On our DFT code's structures for 81 cases, VASP's barriers and energies differed from that code's by a mean 0.016 eV in r²SCAN+rVV10 (1.4% of their mean size), by 0.009 eV or less in HSE06-D3(BJ) and RPBE (under 1%), and by 0.031 eV in rev-vdW-DF2 (3%). In the 38 quickest of 64 cases that were repeated whole, r²SCAN+rVV10's values differed by a median 0.013 eV (1%). But three of those searches ended with another path or site, and had values up to fourfold, or 1.5 eV, apart.", "In 97 random steps of this kind, searched with one potential, a second search with twice the tries found a path more than 0.1 eV lower, or one with no barrier, in 16, where barriers averaged 0.9 eV. Three slower ones hadn't ended, and neither search can find a mechanism that wasn't among its routes.", "In our DFT code, a finer k-mesh moved barriers and reaction energies by under 0.01 eV on average (under 1%), and by 0.17 eV at most.", "Energies are electronic ones, extrapolated to no smearing, with no zero-point, thermal or entropy terms and no spin–orbit coupling. They hold for this slab and coverage, and the slab's size wasn't varied for this case."], "doubts": ["Some of these results are doubtful; see the notes after them."], "reacting_bonds": {"site_and_mechanism": "at an OH bonded to one Hf, with the proton of a neighbour, an OH bonded to two Hf", "bonds_to_form": ["H118–Cl136", "Si127–O121"], "bonds_to_break": ["O115–H118", "Si127–Cl136"]}, "outcome": "5 saddles were found on the path. The path's largest rise is from intermediate 7 to the products apart.", "values": [{"quantity": "barrier, for a part of the step", "definition": "The energy of saddle 4 less that of intermediate 4. It's the path's largest rise from a minimum to a later saddle.", "eV": null, "withheld_because": ["This rise is only that of the freed Cl's hop from one Hf atom to another, so it isn't this step's."]}, {"quantity": "saddle's energy from the gas, for a part of the step", "definition": "The energy of saddle 1 less that of the reactants apart. It's negative where the saddle lies below the gas's level.", "eV": {"r²SCAN+rVV10": -0.34, "HSE06-D3(BJ)": -0.45, "rev-vdW-DF2": -0.22, "RPBE": 0.86}, "agreement": "The slab's 3 methods with dispersion agree on the sign, and span 0.23 eV, or 68% of r²SCAN+rVV10's value. RPBE, without dispersion, has the opposite sign to r²SCAN+rVV10.", "zero_point_term_to_add_eV": {"r²SCAN+rVV10": 0.03}}, {"quantity": "reverse barrier, for a part of the step", "definition": "The energy of saddle 1 less that of intermediate 7. It's the largest such rise on the way back from the path's end.", "eV": {"r²SCAN+rVV10": 1.87, "HSE06-D3(BJ)": 1.96, "rev-vdW-DF2": 1.64, "RPBE": 1.36}, "agreement": "The slab's 3 methods with dispersion span 0.32 eV, or 17% of r²SCAN+rVV10's value.", "zero_point_term_to_add_eV": {"r²SCAN+rVV10": -0.01}}, {"quantity": "largest rise", "definition": "Each method's own largest rise from one state to a later one, between the reactants and the products, among the states that it calculated. In r²SCAN+rVV10 it's from intermediate 7 to the products apart.", "eV": {"r²SCAN+rVV10": 1.9, "HSE06-D3(BJ)": 1.91, "rev-vdW-DF2": 1.66, "RPBE": 0.97}, "agreement": "The slab's 3 methods with dispersion span 0.25 eV, or 13% of r²SCAN+rVV10's value.", "zero_point_term_to_add_eV": {"r²SCAN+rVV10": -0.14}}, {"quantity": "adsorption energy", "definition": "The energy of intermediate 2 less that of the reactants apart. It's negative where the gas binds. In that state O121–Si127 formed already, though none of the step's bonds has parted. But that state lies past the path's highest saddle, so it isn't the one in which the gas first binds. Places near the reacting sites were searched, and DFT also began from the lowest pose of a separate search over the whole face. In that state Si127–Cl137 is already 28% longer than in the gas, so the molecule is partly split, and a whole one may bind far less.", "eV": {"r²SCAN+rVV10": -1.2, "HSE06-D3(BJ)": -1.33, "rev-vdW-DF2": -0.96, "RPBE": 0.37}, "agreement": "The slab's 3 methods with dispersion agree on the sign, and span 0.37 eV, or 31% of r²SCAN+rVV10's value. RPBE, without dispersion, has the opposite sign to r²SCAN+rVV10.", "zero_point_term_to_add_eV": {"r²SCAN+rVV10": 0.04}}, {"quantity": "reaction energy", "definition": "The energy of the products apart less that of the reactants apart. It's negative where the step releases energy. The surface after was relaxed from this path's end, and may not be in its lowest form.", "eV": {"r²SCAN+rVV10": -0.31, "HSE06-D3(BJ)": -0.5, "rev-vdW-DF2": -0.2, "RPBE": 0.46}, "agreement": "The slab's 3 methods with dispersion agree on the sign, and span 0.30 eV, or 97% of r²SCAN+rVV10's value. RPBE, without dispersion, has the opposite sign to r²SCAN+rVV10.", "zero_point_term_to_add_eV": {"r²SCAN+rVV10": -0.09}}, {"quantity": "reaction energy to the lowest product found", "definition": "The same equation's energy, to the lowest product of a separate search over sites and conformers, which a learned potential proposed and DFT relaxed. No path to that product was calculated. This case's series take this value. Its route or site, before it relaxed: at an OH bonded to one Hf, with that group's own hydrogen. In it O121 is bonded to Si127 and Hf97; Si127 is bonded to O121, C128, C132 and Cl136.", "eV": {"r²SCAN+rVV10": -0.86, "HSE06-D3(BJ)": -0.97, "rev-vdW-DF2": -0.71, "RPBE": 0.14}, "agreement": "The slab's 3 methods with dispersion agree on the sign, and span 0.26 eV, or 30% of r²SCAN+rVV10's value. RPBE, without dispersion, has the opposite sign to r²SCAN+rVV10."}, {"quantity": "reaction energy before anything leaves", "definition": "The energy of the path's end less that of the reactants apart.", "eV": {"r²SCAN+rVV10": -0.38, "HSE06-D3(BJ)": -0.58, "rev-vdW-DF2": -0.25, "RPBE": 0.46}, "agreement": "The slab's 3 methods with dispersion agree on the sign, and span 0.33 eV, or 87% of r²SCAN+rVV10's value. RPBE, without dispersion, has the opposite sign to r²SCAN+rVV10.", "zero_point_term_to_add_eV": {"r²SCAN+rVV10": -0.07}}, {"quantity": "desorption energy of what leaves", "definition": "The energy of the products apart less that of the path's end. It includes the surface's relaxation afterwards, and no barrier to it was searched for.", "eV": {"r²SCAN+rVV10": 0.07, "HSE06-D3(BJ)": 0.08, "rev-vdW-DF2": 0.06, "RPBE": 0.0}, "agreement": "The slab's 3 methods with dispersion agree on the sign, and span 0.02 eV.", "zero_point_term_to_add_eV": {"r²SCAN+rVV10": -0.03}}], "notes": ["Where two minima follow each other on the path, the saddle between them wasn't located. They can differ in conformation or in bonding.", "No rate is given, since the barrier or the vibrations that were calculated don't support one.", "HSE06-D3(BJ)'s exact exchange is on VASP's coarser grid (PRECFOCK = Fast). "], "states": {"about": "All of these are r²SCAN+rVV10's, unless a key names another method. An atom's number is its place in the cell, and a bonded neighbour is any atom within about 1.3 times the sum of the covalent radii, which at a saddle can be a mere contact. Energies count from the surface before the step, with any arriving gas far away. An imaginary wavenumber is from DFT's curvature along a direction that the optimiser's model gave, so its size is roughly a lower limit. Stiff vibrations are the harmonic ones above 1300 cm⁻¹, of the atoms around the reacting bonds alone. A slab's gap and edges are those of the whole thin slab at its k-points, surface states and underside included, so they aren't the material's own. Where a molecule has no bound empty level, its LUMO is a state of its box. The dipole is the whole cell's, and is positive where its positive end is on top. Bader's charges are from VASP's smooth valence density, in basins that critic2 found, and in tests lay up to 0.23 e from those of our DFT code (about 6% of Si's, and 10% of H's). ", "in_order": [{"state": "the surface before the step", "is": "a minimum", "lengths_Å": {"O115–H118": 1.0}, "stiff_vibrations_per_cm": [3113, 3812], "bonded_neighbours_Å": {"O115": "H118 1.00, Hf108 2.12, Hf92 2.16", "H118": "O115 1.00", "O121": "H124 0.96, Hf97 2.04"}, "bader_charges_e": {"O115": -1.34, "H118": 0.68, "O121": -1.29}, "gap_eV": {"r²SCAN+rVV10": 4.84, "HSE06-D3(BJ)": 5.93}, "band_edges_from_the_vacuum_eV": {"r²SCAN+rVV10": {"highest_filled": -7.02, "lowest_empty": -2.18}, "HSE06-D3(BJ)": {"highest_filled": -7.75, "lowest_empty": -1.82}}, "dipole_e_Å": 0.01}, {"state": "the arriving gas", "is": "a molecule of SiC₂H₆Cl₂", "lengths_Å": {"Si127–Cl136": 2.06}, "bonded_neighbours_Å": {"Si127": "C128 1.85, C132 1.85, Cl137 2.06, Cl136 2.06", "Cl136": "Si127 2.06"}, "bader_charges_e": {"Si127": 2.84, "Cl136": -0.77}, "homo_lumo_gap_eV": {"r²SCAN+rVV10": 7.32, "HSE06-D3(BJ)": 7.61}}, {"state": "the path's start", "is": "a minimum", "energy_eV": -0.73, "lengths_Å": {"H118–Cl136": 5.95, "Si127–O121": 4.22, "O115–H118": 1.0, "Si127–Cl136": 2.05}, "bonded_neighbours_Å": {"O115": "H118 1.00, Hf108 2.12, Hf92 2.16", "H118": "O115 1.00", "O121": "H124 0.96, Hf97 2.04", "Si127": "C128 1.84, C132 1.84, Cl136 2.05, Cl137 2.10", "Cl136": "Si127 2.05"}, "bader_charges_e": {"O115": -1.34, "H118": 0.68, "O121": -1.28, "Si127": 2.81, "Cl136": -0.76, "sum over the atoms from the gas": 0.02}, "gap_eV": {"r²SCAN+rVV10": 4.8, "HSE06-D3(BJ)": 5.9}, "dipole_e_Å": 0.04, "other_bonds_since_the_reactants": "Hf101–Cl137 formed"}, {"state": "saddle 1", "is": "a saddle", "energy_eV": -0.34, "lengths_Å": {"H118–Cl136": 3.02, "Si127–O121": 2.25, "O115–H118": 0.98, "Si127–Cl136": 2.09}, "angles_deg": {"O115–H118–Cl136": 142, "Si127–Cl136–H118": 88, "Cl136–Si127–O121": 80}, "bonded_neighbours_Å": {"O115": "H118 0.98, Hf108 2.14, Hf92 2.18", "H118": "O115 0.98", "O121": "H124 0.97, Hf97 2.09, Si127 2.25", "Si127": "C128 1.87, C132 1.87, Cl136 2.09, Cl137 2.16, O121 2.25", "Cl136": "Si127 2.09"}, "bader_charges_e": {"O115": -1.34, "H118": 0.67, "O121": -1.32, "Si127": 2.81, "Cl136": -0.76}, "gap_eV": {"r²SCAN+rVV10": 4.76, "HSE06-D3(BJ)": 5.76}, "dipole_e_Å": -0.11, "other_bonds_since_the_reactants": "Hf101–Cl137 formed"}, {"state": "intermediate 1", "is": "a minimum", "energy_eV": -1.31, "lengths_Å": {"H118–Cl136": 4.24, "Si127–O121": 1.69, "O115–H118": 0.97, "Si127–Cl136": 2.08}, "bonded_neighbours_Å": {"O115": "H118 0.97, Hf108 2.16, Hf92 2.18", "H118": "O115 0.97", "O121": "H124 1.03, Si127 1.69, Hf97 2.29", "Si127": "O121 1.69, C128 1.84, C132 1.85, Cl136 2.08", "Cl136": "Si127 2.08"}, "bader_charges_e": {"O115": -1.36, "H118": 0.68, "O121": -1.51, "Si127": 2.9, "Cl136": -0.78}, "gap_eV": {"r²SCAN+rVV10": 4.33, "HSE06-D3(BJ)": 5.32}, "dipole_e_Å": -0.15, "other_bonds_since_the_reactants": "Hf101–Cl137 formed, and Si127–Cl137 parted"}, {"state": "intermediate 2", "is": "a minimum", "energy_eV": -1.2, "lengths_Å": {"H118–Cl136": 2.34, "Si127–O121": 1.71, "O115–H118": 0.97, "Si127–Cl136": 2.19}, "bonded_neighbours_Å": {"O115": "H118 0.97, Hf92 2.12, Hf108 2.15", "H118": "O115 0.97", "O121": "H124 0.98, Si127 1.71, Hf97 2.25", "Si127": "O121 1.71, C128 1.85, C132 1.87, Cl136 2.19, Cl137 2.64", "Cl136": "Si127 2.19"}, "bader_charges_e": {"O115": -1.35, "H118": 0.67, "O121": -1.47, "Si127": 2.85, "Cl136": -0.78}, "gap_eV": {"r²SCAN+rVV10": 4.69, "HSE06-D3(BJ)": 5.71}, "dipole_e_Å": -0.01, "other_bonds_since_the_reactants": "Hf101–Cl137 formed"}, {"state": "saddle 2", "is": "a saddle", "energy_eV": -1.08, "lengths_Å": {"H118–Cl136": 2.13, "Si127–O121": 1.7, "O115–H118": 0.99, "Si127–Cl136": 2.77}, "angles_deg": {"O115–H118–Cl136": 172, "Si127–Cl136–H118": 75, "Cl136–Si127–O121": 72}, "bonded_neighbours_Å": {"O115": "H118 0.99, Hf92 2.12, Hf108 2.14", "H118": "O115 0.99", "O121": "H124 1.00, Si127 1.70, Hf97 2.23", "Si127": "O121 1.70, C128 1.85, C132 1.86, Cl137 2.18", "Cl136": "none"}, "bader_charges_e": {"O115": -1.36, "H118": 0.67, "O121": -1.49, "Si127": 2.85, "Cl136": -0.75}, "gap_eV": {"r²SCAN+rVV10": 4.54, "HSE06-D3(BJ)": 5.49}, "dipole_e_Å": -0.1, "other_bonds_since_the_reactants": "Hf101–Cl137 formed"}, {"state": "intermediate 3", "is": "a minimum", "energy_eV": -1.75, "lengths_Å": {"H118–Cl136": 3.41, "Si127–O121": 1.67, "O115–H118": 0.97, "Si127–Cl136": 3.94}, "bonded_neighbours_Å": {"O115": "H118 0.97, Hf108 2.15, Hf92 2.20", "H118": "O115 0.97", "O121": "H124 1.03, Si127 1.67, Hf97 2.28", "Si127": "O121 1.67, C128 1.84, C132 1.84, Cl137 2.09", "Cl136": "Hf100 2.60"}, "bader_charges_e": {"O115": -1.33, "H118": 0.65, "O121": -1.5, "Si127": 2.91, "Cl136": -0.71}, "gap_eV": {"r²SCAN+rVV10": 4.51, "HSE06-D3(BJ)": 5.52}, "dipole_e_Å": 0.25, "other_bonds_since_the_reactants": "Hf100–Cl136 and Hf101–Cl137 formed"}, {"state": "saddle 3", "is": "a saddle", "energy_eV": -0.82, "lengths_Å": {"H118–Cl136": 1.81, "Si127–O121": 1.67, "O115–H118": 1.02, "Si127–Cl136": 3.42}, "angles_deg": {"O115–H118–Cl136": 158, "Si127–Cl136–H118": 105, "Cl136–Si127–O121": 60}, "bonded_neighbours_Å": {"O115": "H118 1.02, Hf92 2.05, Hf108 2.09", "H118": "O115 1.02", "O121": "H124 1.02, Si127 1.67, Hf97 2.38", "Si127": "O121 1.67, C128 1.84, C132 1.84, Cl137 2.12", "Cl136": "none"}, "bader_charges_e": {"O115": -1.35, "H118": 0.67, "O121": -1.5, "Si127": 2.9, "Cl136": -0.74}, "gap_eV": {"r²SCAN+rVV10": 4.13, "HSE06-D3(BJ)": 5.06}, "dipole_e_Å": -0.25, "other_bonds_since_the_reactants": "Hf101–Cl137 formed"}, {"state": "intermediate 4", "is": "a minimum", "energy_eV": -2.12, "lengths_Å": {"H118–Cl136": 2.56, "Si127–O121": 1.66, "O115–H118": 0.97, "Si127–Cl136": 4.07}, "bonded_neighbours_Å": {"O115": "H118 0.97, Hf92 2.16, Hf108 2.27", "H118": "O115 0.97", "O121": "H124 1.02, Si127 1.66, Hf97 2.29", "Si127": "O121 1.66, C132 1.84, C128 1.84, Cl137 2.10", "Cl136": "Hf108 2.51"}, "bader_charges_e": {"O115": -1.32, "H118": 0.64, "O121": -1.51, "Si127": 2.91, "Cl136": -0.71}, "gap_eV": {"r²SCAN+rVV10": 4.5, "HSE06-D3(BJ)": 5.53}, "dipole_e_Å": 0.2, "other_bonds_since_the_reactants": "Hf101–Cl137 and Hf108–Cl136 formed"}, {"state": "intermediate 5", "is": "a minimum", "energy_eV": -1.9, "lengths_Å": {"H118–Cl136": 2.62, "Si127–O121": 1.67, "O115–H118": 0.96, "Si127–Cl136": 4.44}, "other_bonds_since_the_reactants": "Hf101–Cl137 and Hf108–Cl136 formed"}, {"state": "saddle 4", "is": "a saddle", "energy_eV": -0.87, "lengths_Å": {"H118–Cl136": 1.98, "Si127–O121": 1.67, "O115–H118": 1.01, "Si127–Cl136": 5.55}, "angles_deg": {"O115–H118–Cl136": 154, "Si127–Cl136–H118": 54, "Cl136–Si127–O121": 82}, "bonded_neighbours_Å": {"O115": "H118 1.01, Hf92 2.11, Hf108 2.12", "H118": "O115 1.01", "O121": "H124 1.00, Si127 1.67, Hf97 2.26", "Si127": "O121 1.67, C132 1.84, C128 1.84, Cl137 2.09", "Cl136": "none"}, "bader_charges_e": {"O115": -1.34, "H118": 0.66, "O121": -1.51, "Si127": 2.9, "Cl136": -0.79}, "gap_eV": {"r²SCAN+rVV10": 3.53, "HSE06-D3(BJ)": 4.42}, "dipole_e_Å": -0.08, "other_bonds_since_the_reactants": "Hf101–Cl137 formed"}, {"state": "intermediate 6", "is": "a minimum", "energy_eV": -1.7, "lengths_Å": {"H118–Cl136": 2.65, "Si127–O121": 1.67, "O115–H118": 0.98, "Si127–Cl136": 5.96}, "other_bonds_since_the_reactants": "Hf101–Cl137 and Hf102–Cl136 formed"}, {"state": "saddle 5", "is": "a saddle", "energy_eV": -1.69, "lengths_Å": {"H118–Cl136": 2.66, "Si127–O121": 1.65, "O115–H118": 0.97, "Si127–Cl136": 5.97}, "angles_deg": {"O115–H118–Cl136": 160, "Si127–Cl136–H118": 168, "Cl136–Si127–O121": 85}, "bonded_neighbours_Å": {"O115": "H118 0.97, Hf108 2.15, Hf92 2.20", "H118": "O115 0.97", "O121": "H124 1.06, Si127 1.65, Hf97 2.22", "Si127": "O121 1.65, C128 1.84, C132 1.84, Cl137 2.10", "Cl136": "Hf102 2.51"}, "bader_charges_e": {"O115": -1.32, "H118": 0.65, "O121": -1.51, "Si127": 2.91, "Cl136": -0.73}, "gap_eV": {"r²SCAN+rVV10": 4.35, "HSE06-D3(BJ)": 5.31}, "dipole_e_Å": 0.16, "other_bonds_since_the_reactants": "Hf101–Cl137 and Hf102–Cl136 formed"}, {"state": "intermediate 7", "is": "a minimum", "energy_eV": -2.21, "lengths_Å": {"H118–Cl136": 2.65, "Si127–O121": 1.61, "O115–H118": 0.98, "Si127–Cl136": 6.03}, "bonded_neighbours_Å": {"O115": "H118 0.98, Hf108 2.15, Hf92 2.20", "H118": "O115 0.98", "O121": "Si127 1.61, Hf97 2.04", "Si127": "O121 1.61, C128 1.84, C132 1.85, Cl137 2.15", "Cl136": "Hf102 2.51"}, "bader_charges_e": {"O115": -1.31, "H118": 0.64, "O121": -1.5, "Si127": 2.91, "Cl136": -0.72}, "gap_eV": {"r²SCAN+rVV10": 4.33, "HSE06-D3(BJ)": 5.31}, "dipole_e_Å": 0.02, "other_bonds_since_the_reactants": "Hf101–Cl137, Hf102–Cl136 and O109–H124 formed, and O121–H124 parted"}, {"state": "the path's end", "is": "a minimum", "energy_eV": -0.38, "lengths_Å": {"H118–Cl136": 1.28, "Si127–O121": 1.6, "O115–H118": 5.31, "Si127–Cl136": 5.56}, "bonded_neighbours_Å": {"O115": "Hf92 1.97, Hf108 1.98", "H118": "Cl136 1.28", "O121": "Si127 1.60, Hf97 2.04", "Si127": "O121 1.60, C128 1.85, C132 1.85, Cl137 2.13", "Cl136": "H118 1.28"}, "bader_charges_e": {"O115": -1.22, "H118": 0.3, "O121": -1.5, "Si127": 2.92, "Cl136": -0.32}, "gap_eV": {"r²SCAN+rVV10": 4.57, "HSE06-D3(BJ)": 5.64}, "dipole_e_Å": 0.03, "other_bonds_since_the_reactants": "Hf101–Cl137 and O109–H124 formed, and O121–H124 parted"}, {"state": "the surface after the step", "is": "a minimum", "lengths_Å": {"Si127–O121": 1.61}, "bonded_neighbours_Å": {"O115": "Hf92 1.97, Hf108 1.98", "O121": "Si127 1.61, Hf97 2.04", "Si127": "O121 1.61, C128 1.85, C132 1.85, Cl137 2.14"}, "bader_charges_e": {"O115": -1.22, "O121": -1.5, "Si127": 2.91}, "gap_eV": {"r²SCAN+rVV10": 4.57, "HSE06-D3(BJ)": 5.64}, "band_edges_from_the_vacuum_eV": {"r²SCAN+rVV10": {"highest_filled": -6.43, "lowest_empty": -1.86}, "HSE06-D3(BJ)": {"highest_filled": -7.14, "lowest_empty": -1.5}}, "dipole_e_Å": 0.31, "other_bonds_since_the_reactants": "Hf101–Cl137 and O109–H124 formed, and O121–H124 parted"}, {"state": "the leaving gas", "is": "a molecule of HCl", "lengths_Å": {"H118–Cl136": 1.28}, "stiff_vibrations_per_cm": [2971], "bonded_neighbours_Å": {"H118": "Cl136 1.28", "Cl136": "H118 1.28"}, "bader_charges_e": {"H118": 0.28, "Cl136": -0.28}, "homo_lumo_gap_eV": {"r²SCAN+rVV10": 7.79, "HSE06-D3(BJ)": 8.3}}]}, "structures": {"about": "Positions in Å of the reacting groups and the atoms that hold them, with the vacuum along +z. The slab is periodic in its plane, so two bonded atoms may be printed a cell apart. The minima and saddles are r²SCAN+rVV10's."}, "notes_on_the_results": {"doubts": ["By intermediate 1, Hf101–Cl137 formed, and Si127–Cl137 parted too. The equation doesn't show that, and the energies include it.", "By intermediate 7, O121–H124 parted too. The equation doesn't show that, and the energies include it.", "At saddle 4 none of the step's own bonds is clearly forming or breaking: each is either well beyond a bond's length or little changed by the unstable mode, in which Cl136 moves most. So it's either a very loose saddle or that of another motion on the way, such as a group's turning. Values that rest on it are this path's, and a better path may lie lower.", "This path's product lies 0.6 eV above the lowest that was found in r²SCAN+rVV10, so the rise to it is this path's alone, and the step's may be far lower.", "The barrier counts from a well 0.92 eV below the whole adsorbed gas, in which a ligand has passed to the surface (Hf108–Cl136 formed). It isn't that of a direct exchange."]}, "run_times": ["search for the step's paths with the learned potential PET-MAD and D3(BJ) (137 atoms): 5,882 s on 16 vCPUs (Intel Xeon).", "first guesses at the step's saddles with the learned potential PET-MAD and D3(BJ) (137 atoms): 371 s on 16 vCPUs (Intel Xeon).", "searches for saddles and their ends with a learned potential, and not DFT, 3 runs (137 atoms): 32 to 510 s each on one shared H100.", "turning groups about their bonds, with no energies: 4 s on 4 vCPUs (AMD EPYC).", "relaxations with a learned potential, and not DFT, 2 runs (135 to 137 atoms): 39 s each on one shared H100.", "checks of the proposed structures with the learned potential PET-MAD and D3(BJ), 2 runs (137 atoms): 45 to 368 s each on 8 vCPUs (AMD EPYC).", "r²SCAN+rVV10 relaxation in VASP, with the learned potential PET-MAD choosing the steps (126 atoms): 1,140 s on 16 vCPUs (Intel Xeon).", "r²SCAN+rVV10 single point in VASP, after a rough start in RPBE, 25 runs (126 to 137 atoms): 301 to 1,308 s each on 32 vCPUs (AMD EPYC, Intel Xeon).", "r²SCAN+rVV10 relaxation of a molecule in VASP, with the learned potential PET-MAD choosing the steps, 2 runs (2 to 11 atoms): 73 to 486 s each on 8 vCPUs (AMD EPYC).", "r²SCAN+rVV10 single point of a molecule in VASP, after a rough start in RPBE, 2 runs (2 to 11 atoms): 105 to 136 s each on 8 vCPUs (AMD EPYC, Intel Xeon).", "r²SCAN+rVV10 search for saddles and their ends in VASP, with the learned potential PET-MAD choosing the steps (137 atoms): 81,833 s on 32 vCPUs (AMD EPYC).", "r²SCAN+rVV10 relaxation in VASP, with the learned potential PET-MAD choosing the steps, 10 runs (135 to 137 atoms): 468 to 1,620 s each on 32 vCPUs (AMD EPYC, Intel Xeon).", "search for the lowest product with the learned potential PET-MAD and D3(BJ) (137 atoms): 472 s on 16 vCPUs (AMD EPYC).", "relaxations with the learned potential PET-MAD and D3(BJ) (135 atoms): 117 s on 16 vCPUs (AMD EPYC).", "rev-vdW-DF2 single point in VASP, after a rough start in RPBE, 15 runs (126 to 137 atoms): 284 to 1,937 s each on 16 vCPUs (AMD EPYC, Intel Xeon).", "RPBE single point in VASP, after a rough start in RPBE, 15 runs (126 to 137 atoms): 221 to 1,348 s each on 16 vCPUs (AMD EPYC, Intel Xeon).", "HSE06-D3(BJ) single point in VASP, after a rough start in RPBE, 15 runs (126 to 137 atoms): 1,322 to 4,587 s each on 32 vCPUs (AMD EPYC, Intel Xeon).", "rev-vdW-DF2 single point of a molecule in VASP, after a rough start in RPBE, 2 runs (2 to 11 atoms): 43 to 80 s each on 8 vCPUs (AMD EPYC).", "RPBE single point of a molecule in VASP, after a rough start in RPBE, 2 runs (2 to 11 atoms): 19 to 40 s each on 8 vCPUs (AMD EPYC).", "HSE06-D3(BJ) single point of a molecule in VASP, after a rough start in RPBE, 2 runs (2 to 11 atoms): 25 to 77 s each on 8 vCPUs (AMD EPYC).", "r²SCAN+rVV10 force constants by finite differences in VASP, 14 runs (126 to 137 atoms): 5,608 to 15,266 s each on 32 vCPUs (AMD EPYC, Intel Xeon).", "r²SCAN+rVV10 force constants by finite differences in VASP, 2 runs (2 to 11 atoms): 785 to 2,996 s each on 8 vCPUs (AMD EPYC, Intel Xeon)."]}